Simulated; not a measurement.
{"material": "Fe(110) on TiC(001) (rock salt structure)", "family": "metal films on conducting carbides and nitrides", "design": {"metal": "Fe(110)", "substrate": "TiC(001)"}, "interface": "Fe(110) on TiC(001) (rock salt structure)", "metal_structure": "bcc", "model": "A clean film on a clean face, at 0 K. It is strained to a common cell with at least six of its atoms to a layer, and never to a smaller one or a multiple of that, even where the two lattices match, so it usually meets the face at many different sites. The work of adhesion is the work to part them, or twice the metal's surface energy if that is less. The contact angle follows from it by the Young–Dupré equation.", "method": "r²SCAN+rVV10 with PAW at 450 eV, in the DFT code. The learned potential PET-MAD searched for the face's reconstruction and the film's placing, and DFT relaxed the lowest that it found, with the ceramic's lower half held and the film's outer layers rigid. There is no dipole correction. Each material's crystal and surface energy, and an insulator's band edges, were calculated once beforehand, and aren't among this design's timed runs.", "check_against_measurements": {"summary": "The work of adhesion was compared with published wetting, mostly read at second hand (Samsonov 1980, Xiao 1996, Nicholas 1998, Frage 2002, and others). Nearly all is of liquid drops, whose works were divided by 0.78, the median ratio of the liquids' measured tensions to the calculated surface energies. Only six pairs on these crystals were scored, too few for a verdict. Changes between Ag, Cu, Co and Ni on TiN were 0.89 J/m² off, against 1.68 for predicting none. The one change of substrate was 2.7 J/m² off, against a single doubtful angle for Co on ZrN, so the least change is supported only for a change of metal. On TiN and TiC, Ag, Cu, Co and Sn came out 0.5 to 1.2 J/m² too high. Pairs that reacted in the laboratory or were disputed were left out, though some are allowed here, such as Co on TiC. The angle was not scored, and the height is unchecked. Those six are all on the rock salt structure. Two that were found later, Cu on Mo₂C and Ag on Ti₂SnC, were missed by 0.1 and 0.2 J/m². The second was calculated to wet fully, so its value is just twice silver's surface energy. The other structures are unchecked, as are films of Sb, Bi and compounds.", "properties": {"work of adhesion": {"bar": "missed, with an error in a change of 1.30 J/m² where at most 0.45 was allowed, on 4 independent changes where 8 were needed", "least_change_taken_as_resolved": "1.5 J/m²"}}}, "warnings": ["PET-MAD has no spin and distorts iron films, so this placing is little better than random. A defect left in the film can lower the work by about 0.25 J/m².", "The pair was screened for reactions by a potential with no spin, which can miss this metal's."], "work_of_adhesion_J_per_m2": 3.55, "work_to_part_J_per_m2": 3.55, "work_to_part_before_sides_relax_J_per_m2": 4.23, "work_to_part_by_PET_MAD_J_per_m2": 4.16, "given_back_as_sides_relax_J_per_m2": {"film": 0.13, "ceramic": 0.55}, "contact_angle_degrees": 75, "metal_surface_energy_J_per_m2": 2.84, "ceramic_surface_energy_mean_of_both_faces_J_per_m2": 2.1, "first_layer_above_highest_ceramic_atom_angstrom": 1.74, "first_layer_to_nearest_ceramic_atom": {"Fe–C": {"least_angstrom": 1.99, "mean_angstrom": 2.19, "film_atoms": 10, "film_atoms_near_the_least": 8, "near_means_within_angstrom": 0.35}, "Fe–Ti": {"least_angstrom": 2.46, "mean_angstrom": 2.58, "film_atoms": 10, "film_atoms_near_the_least": 9, "near_means_within_angstrom": 0.35}}, "in_the_top_angstrom_of_a_cell_of_the_bare_face": "1 C and 1 Ti", "area_angstrom2": 56.0, "film_principal_strains": [0.0154, -0.0427], "angle_as_laid_between_film_shortest_in_plane_bond_and_face_shortest_repeat_degrees": 7.1, "k_mesh": [4, 3, 1], "structure_relaxed_by_PET_MAD": {"cell_angstrom": [[3.055, 6.111, 0.0], [-6.111, 6.111, 0.0], [0.0, 0.0, 25.253]], "elements": ["C", "C", "C", "C", "C", "C", "Ti", "Ti", "Ti", "Ti", "Ti", "Ti", "C", "C", "C", "C", "C", "C", "Ti", "Ti", "Ti", "Ti", "Ti", "Ti", "C", "C", "C", "C", "C", "C", "Ti", "Ti", "Ti", "Ti", "Ti", "Ti", "C", "C", "C", "C", "C", "C", "Ti", "Ti", "Ti", "Ti", "Ti", "Ti", "Fe", "Fe", "Fe", "Fe", "Fe", "Fe", "Fe", "Fe", "Fe", "Fe", "Fe", "Fe", "Fe", "Fe", "Fe", "Fe", "Fe", "Fe", "Fe", "Fe", "Fe", "Fe", "Fe", "Fe", "Fe", "Fe", "Fe", "Fe", "Fe", "Fe", "Fe", "Fe", "Fe", "Fe", "Fe", "Fe", "Fe", "Fe", "Fe", "Fe"], "positions_angstrom": [[-1.527, 4.582, 5.5], [-1.527, 7.637, 5.5], [-1.527, 10.692, 5.5], [-4.583, 7.637, 5.5], [1.528, 4.582, 5.5], [1.528, 7.637, 5.5], [-3.055, 3.055, 5.599], [-3.055, 6.11, 5.599], [-3.055, 9.166, 5.599], [-6.11, 6.11, 5.599], [0.0, 3.055, 5.599], [0.0, 6.11, 5.599], [-3.055, 3.055, 7.687], [-3.055, 6.111, 7.687], [-3.055, 9.166, 7.687], [0.0, 0.0, 7.687], [0.0, 3.055, 7.687], [0.0, 6.111, 7.687], [-1.528, 4.583, 7.687], [-1.528, 7.638, 7.687], [-4.583, 4.583, 7.687], [-4.583, 7.638, 7.687], [1.528, 4.583, 7.687], [-1.528, 1.528, 7.687], [-1.538, 4.597, 9.9], [-1.526, 7.637, 9.888], [-4.57, 4.568, 9.881], [-4.56, 7.634, 9.823], [1.528, 4.584, 9.835], [-1.552, 1.531, 9.838], [-3.053, 3.061, 9.796], [-3.052, 6.104, 9.798], [-3.05, 9.162, 9.788], [-0.008, -0.009, 9.822], [0.004, 3.074, 9.825], [-0.004, 6.12, 9.784], [-3.003, 3.014, 12.554], [-3.09, 6.18, 12.515], [-3.008, 9.15, 12.465], [-0.023, 0.016, 11.958], [0.039, 3.044, 11.955], [-0.048, 6.141, 12.513], [-1.445, 4.527, 12.0], [-1.538, 7.637, 11.961], [-4.668, 4.634, 11.966], [-4.662, 7.625, 11.864], [1.538, 4.588, 11.92], [-1.426, 1.544, 11.902], [1.395, 12.268, 13.938], [0.936, 9.876, 14.224], [0.37, 7.57, 13.898], [3.622, 11.359, 14.111], [-0.453, 13.863, 13.906], [-0.855, 11.506, 14.118], [-1.395, 9.15, 13.9], [3.287, 8.99, 13.876], [-3.25, 12.449, 13.893], [-0.541, 16.159, 14.122], [2.831, 12.6, 15.923], [2.626, 10.19, 15.866], [2.178, 7.781, 15.738], [1.983, 5.353, 15.916], [0.815, 13.871, 15.869], [0.446, 11.409, 15.951], [-0.066, 8.857, 15.934], [-1.438, 15.041, 15.869], [-1.764, 12.685, 15.834], [-2.03, 10.226, 15.902], [1.33, 12.619, 17.735], [1.024, 10.175, 17.735], [0.719, 7.731, 17.735], [3.468, 11.397, 17.735], [-0.809, 13.841, 17.735], [-1.114, 11.397, 17.735], [-1.42, 8.953, 17.735], [3.163, 8.953, 17.735], [-3.253, 12.619, 17.735], [-0.503, 16.286, 17.735], [2.552, 13.23, 19.753], [2.246, 10.786, 19.753], [1.941, 8.342, 19.753], [1.635, 5.898, 19.753], [0.413, 14.452, 19.753], [0.108, 12.008, 19.753], [-0.198, 9.564, 19.753], [-1.726, 15.674, 19.753], [-2.031, 13.23, 19.753], [-2.336, 10.786, 19.753]]}, "structure_relaxed_by_DFT": {"cell_angstrom": [[3.055, 6.111, 0.0], [-6.111, 6.111, 0.0], [0.0, 0.0, 25.253]], "elements": ["C", "C", "C", "C", "C", "C", "Ti", "Ti", "Ti", "Ti", "Ti", "Ti", "C", "C", "C", "C", "C", "C", "Ti", "Ti", "Ti", "Ti", "Ti", "Ti", "C", "C", "C", "C", "C", "C", "Ti", "Ti", "Ti", "Ti", "Ti", "Ti", "C", "C", "C", "C", "C", "C", "Ti", "Ti", "Ti", "Ti", "Ti", "Ti", "Fe", "Fe", "Fe", "Fe", "Fe", "Fe", "Fe", "Fe", "Fe", "Fe", "Fe", "Fe", "Fe", "Fe", "Fe", "Fe", "Fe", "Fe", "Fe", "Fe", "Fe", "Fe", "Fe", "Fe", "Fe", "Fe", "Fe", "Fe", "Fe", "Fe", "Fe", "Fe", "Fe", "Fe", "Fe", "Fe", "Fe", "Fe", "Fe", "Fe"], "positions_angstrom": [[-1.527, 4.582, 5.5], [-1.527, 7.637, 5.5], [-1.527, 10.692, 5.5], [-4.583, 7.637, 5.5], [1.528, 4.582, 5.5], [1.528, 7.637, 5.5], [-3.055, 3.055, 5.599], [-3.055, 6.11, 5.599], [-3.055, 9.166, 5.599], [-6.11, 6.11, 5.599], [0.0, 3.055, 5.599], [0.0, 6.11, 5.599], [-3.055, 3.055, 7.687], [-3.055, 6.111, 7.687], [-3.055, 9.166, 7.687], [0.0, 0.0, 7.687], [0.0, 3.055, 7.687], [0.0, 6.111, 7.687], [-1.528, 4.583, 7.687], [-1.528, 7.638, 7.687], [-4.583, 4.583, 7.687], [-4.583, 7.638, 7.687], [1.528, 4.583, 7.687], [-1.528, 1.528, 7.687], [-1.535, 4.594, 9.862], [-1.528, 7.637, 9.862], [-4.575, 4.57, 9.862], [-4.565, 7.633, 9.825], [1.528, 4.582, 9.83], [-1.544, 1.53, 9.826], [-3.059, 3.063, 9.805], [-3.051, 6.101, 9.803], [-3.052, 9.156, 9.797], [-0.0, -0.016, 9.819], [0.002, 3.069, 9.82], [-0.003, 6.118, 9.8], [-3.03, 3.025, 12.372], [-3.079, 6.137, 12.384], [-3.05, 9.152, 12.327], [-0.015, 0.007, 11.999], [0.017, 3.044, 12.003], [-0.0, 6.116, 12.316], [-1.49, 4.585, 11.955], [-1.526, 7.634, 11.944], [-4.62, 4.574, 11.957], [-4.624, 7.616, 11.873], [1.529, 4.582, 11.902], [-1.486, 1.545, 11.873], [1.38, 12.412, 14.137], [0.964, 9.888, 14.224], [0.594, 7.507, 14.126], [3.462, 11.243, 14.174], [-0.588, 13.847, 14.12], [-0.957, 11.467, 14.23], [-1.375, 8.953, 14.137], [3.184, 8.868, 13.968], [-3.174, 12.49, 13.966], [-0.405, 16.227, 14.175], [2.6, 13.1, 16.212], [2.289, 10.652, 16.214], [1.991, 8.209, 16.157], [1.705, 5.782, 16.174], [0.468, 14.356, 16.208], [0.176, 11.905, 16.244], [-0.162, 9.437, 16.243], [-1.694, 15.558, 16.172], [-1.985, 13.136, 16.156], [-2.275, 10.694, 16.212], [1.39, 12.486, 18.256], [1.085, 10.041, 18.256], [0.779, 7.597, 18.256], [3.529, 11.263, 18.256], [-0.748, 13.708, 18.256], [-1.054, 11.263, 18.256], [-1.36, 8.819, 18.256], [3.223, 8.819, 18.256], [-3.193, 12.486, 18.256], [-0.443, 16.152, 18.256], [2.612, 13.097, 20.275], [2.307, 10.652, 20.275], [2.001, 8.208, 20.275], [1.696, 5.764, 20.275], [0.474, 14.319, 20.275], [0.168, 11.874, 20.275], [-0.137, 9.43, 20.275], [-1.665, 15.541, 20.275], [-1.971, 13.097, 20.275], [-2.276, 10.652, 20.275]]}, "notes_on_the_results": {"warnings": ["The ceramic's top, from which the height is taken, is at its highest C, and 0.36 Å above the bare face's. Of the atoms in its outer 1 Å, 4 of 6 C have risen by 0.29 to 0.36 Å. The rest have kept their heights within 0.1 Å."]}, "run_times": ["search of a film's placings with PET-MAD (88 atoms): 87 s on 16 vCPUs (AMD EPYC).", "r²SCAN+rVV10 relaxation of a slab, 5 runs (40 to 88 atoms): 52 to 3,019 s each on 16 vCPUs (AMD EPYC, Intel Xeon)."]}